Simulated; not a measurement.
{"formula": "K3Ag2CeCl9", "space_group": "P-3m1", "property": "relaxed structure and formation energy", "method": {"name": "r²SCAN+rVV10", "program": "dft", "known_error": "On compounds with a large volume per atom in our tests, it missed measured formation enthalpies by 0.06 eV per atom and volumes by 1.7% on average. Its competing phases and elements may have used any of our builds. Put on one zero, their energies agreed within 0.13 meV per atom in nine of ten, but about one magnetic run in fifty ended in another state."}, "notes": ["A learned potential took the relaxation's first steps, and DFT finished it. No distortion of lower symmetry was looked for, except any that an order of spins or orbitals brings, so the crystal may be unstable against one.", "The hull is built from a list of measured and predicted phases of these elements, in the same method. Most of those were relaxed by a learned potential and then loosely by DFT, which in a few left the potential's cell as it was.", "In our tests the cohesive energies of 22 transition metals missed by 0.4 eV per atom on average, and a compound carries its elements' errors in proportion.", "A label such as K1 counts that element's sites, in the structure's order.", "The formation energy is relative to bcc K, fcc Ag, fcc Ce and Cl₂ molecules.", "Our list of phases has no other structure of this formula, so none was compared.", "r²SCAN+rVV10 puts Cu's and Ag's filled d levels too high, so such a compound's gap is typically 1 to 2 eV too narrow, and can close."], "caution": "Some of these results are doubtful; see the notes after them.", "structure": {"cell": {"a": 7.368, "c": 9.367}, "sites": [["K", "1a", 0, 0, 0], ["K", "2d", "1/3", "2/3", 0.2482], ["Ag", "2d", "1/3", "2/3", 0.8403], ["Ce", "1b", 0, 0, 0.5], ["Cl", "3e", 0.5, 0, 0], ["Cl", "6i", 0.1652, 0.8348, 0.6682]], "relaxed_in": "r²SCAN+rVV10", "before_relaxation": {"source": "a calculated one from the Alexandria database", "space_group": "P-3m1", "cell": {"a": 7.522, "c": 9.522}, "sites": [["K", "1a", 0, 0, 0], ["K", "2d", "1/3", "2/3", 0.2437], ["Ag", "2d", "1/3", "2/3", 0.8404], ["Ce", "1b", 0, 0, 0.5], ["Cl", "3e", 0.5, 0, 0], ["Cl", "6i", 0.1634, 0.8366, 0.666]]}}, "values": {"formation_energy_eV_per_atom": -1.836, "energy_above_hull_meV_per_atom": 64, "cohesive_energy_eV_per_atom": 3.52, "band_gap_eV": 0.25, "gap_is_direct": true, "least_direct_gap_eV": 0.25, "density_g_per_cm3": 2.99, "volume_Å3_per_atom": 29.36, "magnetic_order": "none", "dimensions_of_bonding": 3, "is_polar": false, "nearest_neighbours_Å": {"Ag–Cl": 2.6, "Ce–Cl": 2.63, "K–Cl": 3.15}, "neighbours": {"K1": "12 Cl (6 at 3.68 and 6 at 3.76 Å) [KCl₁₂ cuboctahedron]", "K2": "9 Cl (3 at 3.15 and 6 at 3.77 Å) [3 more Cl at 4.48 Å]", "Ag": "6 Cl (3 at 2.60 and 3 at 2.68 Å) [AgCl₆ octahedron]", "Ce": "6 Cl at 2.63 Å [CeCl₆ octahedron]", "Cl1": "2 Ag at 2.60 Å (180° apart) and 4 K (2 at 3.15 and 2 at 3.68 Å)", "Cl2": "1 Ce at 2.63 Å, 1 Ag at 2.68 Å and 3 K (1 at 3.76 and 2 at 3.77 Å)"}, "shortest_distances_of_other_pairs_Å": {"K–Ag": 3.82}, "lowest_mixture_of_other_formulas": [{"formula": "K2CeCl5", "space_group": "Pnma", "share_of_atoms": 0.533, "formation_energy_eV_per_atom": -2.569, "structure_is_from": "the Materials Project"}, {"formula": "KAgCl3", "space_group": "R-3c", "share_of_atoms": 0.333, "formation_energy_eV_per_atom": -1.323, "structure_is_from": "the Materials Project"}, {"formula": "AgCl", "space_group": "Fm-3m", "share_of_atoms": 0.133, "formation_energy_eV_per_atom": -0.673, "structure_is_from": "the Materials Project"}], "energy_above_that_mixture_meV_per_atom": 64}, "notes_on_the_results": {"notes": ["With a gap as narrow as this crystal's, r²SCAN+rVV10 can put the wrong valley lowest, as it does in Ge.", "Through its 6 Cl, Ag shares corners with 3 Ag (Ag–Cl–Ag 180°) and 3 Ce. Through its 6 Cl, Ce shares corners with 6 Ag. That count leaves out K.", "No lower state came from starting with parallel or opposed spins.", "The band gap is direct, at Γ. The conduction bands are as low at A, to within 0.01 eV."]}, "run_times": {"relaxation_and_ground_state": ["The learned potential PET-MAD, first guess at the structure, which DFT may not use (15 atoms): 13 s on 4 vCPUs (AMD EPYC).", "r²SCAN+rVV10 single point, 6 runs (15 atoms): from 16 s (36 k-points, light settings) to 40 s (36 k-points, spin-polarised, light settings) on 4 vCPUs (Intel Xeon), summing to 2.5 min.", "r²SCAN+rVV10 single point, 4 runs: from 6 s (15 atoms, 144 k-points) to 35 s (30 atoms, 24 k-points, spin-polarised, light settings) on 16 vCPUs, summing to 79 s.", "r²SCAN+rVV10 relaxation, 2 runs (15 atoms): 9 s (100 k-points, 2 steps) and 21 s (48 k-points, 6 steps) on 16 vCPUs.", "r²SCAN+rVV10 single point with band energies (15 atoms, 72 k-points, bands at 38 k-points): 12 s on 16 vCPUs (Intel Xeon).", "r²SCAN+rVV10 single point with band energies (15 atoms, 72 k-points, bands at 6 k-points): 31 s on 4 vCPUs (Intel Xeon).", "Together these used 45 vCPU-minutes."]}}